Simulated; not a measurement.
{"formula": "SrCu3Cr4O12", "space_group": "Im-3", "property": "relaxed structure and formation energy", "method": {"name": "r²SCAN+U (U = 1 eV on Cr)", "program": "dft", "known_error": "On oxides and halides with a U in our tests, it missed measured formation enthalpies by 0.03 eV per atom and volumes by 1% on average. Its competing phases and elements may have used any of our builds. Put on one zero, their energies agreed within 0.13 meV per atom in nine of ten, but about one magnetic run in fifty ended in another state."}, "notes": ["A learned potential took the relaxation's first steps, and DFT finished it. No distortion of lower symmetry was looked for, except any that an order of spins or orbitals brings, so the crystal may be unstable against one.", "The hull is built from a list of measured and predicted phases of these elements, in the same method. Most of those were relaxed by a learned potential and then loosely by DFT, which in a few left the potential's cell as it was.", "The energies of the metals with a U, and of O₂, F₂ and Cl₂, each have a shift that is fitted to measured formation enthalpies.", "The states at the Fermi level are averaged over about 0.1 eV.", "The formation energy is relative to fcc Sr (ferromagnetic in r²SCAN, unlike the real metal; the moments lower that metal by about 8 meV per Sr atom), fcc Cu, Cr's fitted energy and O₂'s fitted energy.", "Our list of phases has no other structure of this formula, so none was compared.", "r²SCAN binds monovalent Cu in oxides too weakly against divalent Cu and the metal, by about 0.1 eV for each Cu atom in our test against measurement. So it makes Cu₂O unstable against CuO and Cu, though the real one is stable.", "r²SCAN+U can choose the wrong magnetic order, or give one to a crystal that really has none."], "caution": "Some of these results are doubtful; see the notes after them.", "values": {"formation_energy_eV_per_atom": -1.861, "energy_above_hull_meV_per_atom": 42, "band_gap_eV": 0.0, "states_at_fermi_level_per_eV_per_atom": 0.22, "unenhanced_sommerfeld_coefficient_mJ_per_K2_per_mol_of_atoms": 0.52, "density_g_per_cm3": 5.84, "volume_Å3_per_atom": 9.65, "magnetic_order": "antiferromagnetic", "kind_of_order_is_decided_in_this_method": true, "net_moment_μB_per_formula_unit": 0.0, "dimensions_of_bonding": 3, "is_polar": false, "nearest_neighbours_Å": {"Cu–O": 1.87, "Cr–O": 1.95, "Sr–O": 2.61}, "neighbours": {"Sr": "12 O at 2.61 Å [SrO₁₂ icosahedron]", "Cu": "4 O at 1.87 Å [CuO₄ square, angles 86 to 94°]", "Cr": "6 O at 1.95 Å [CrO₆ octahedron]", "O": "1 Cu at 1.87 Å, 2 Cr at 1.95 Å and 1 Sr at 2.61 Å"}, "shortest_distances_of_other_pairs_Å": {"Sr–Cr": 3.15, "Cu–Cr": 3.15, "Sr–Cu": 3.64, "Cu–Cu": 3.64, "Cr–Cr": 3.64}, "lowest_mixture_of_other_formulas": [{"formula": "CuO", "space_group": "C2/c", "share_of_atoms": 0.3, "formation_energy_eV_per_atom": -0.845, "structure_is_from": "the Materials Project"}, {"formula": "SrCrO4", "space_group": "P2_1/c", "share_of_atoms": 0.3, "formation_energy_eV_per_atom": -2.479, "structure_is_from": "the Materials Project"}, {"formula": "Cr2O3", "space_group": "R-3c", "share_of_atoms": 0.25, "formation_energy_eV_per_atom": -2.375, "structure_is_from": "the Materials Project"}, {"formula": "CrO2", "space_group": "P4_2/mnm", "share_of_atoms": 0.15, "formation_energy_eV_per_atom": -2.077, "structure_is_from": "the Materials Project"}], "energy_above_that_mixture_meV_per_atom": 42}, "structure": {"cell": {"a": 7.281}, "sites": [["Sr", "2a", 0, 0, 0], ["Cu", "6b", 0, 0.5, 0.5], ["Cr", "8c", 0.25, 0.25, 0.25], ["O", "24g", 0, 0.1752, 0.3131]], "relaxed_in": "r²SCAN+U (U = 1 eV on Cr)", "before_relaxation": {"source": "a calculated one from the Alexandria database", "space_group": "Im-3", "cell": {"a": 7.426}, "sites": [["Sr", "2a", 0, 0, 0], ["Cu", "6b", 0, 0.5, 0.5], ["Cr", "8c", 0.25, 0.25, 0.25], ["O", "24g", 0, 0.1716, 0.3145]]}}, "notes_on_the_results": {"notes": ["Through its 12 O, Sr shares faces with 8 Cr, and edges with 6 Cu. Through its 4 O, Cu shares edges with 2 Sr, and corners with 8 Cr. Through its 6 O, Cr shares faces with 2 Sr, and corners with 6 Cu and 6 Cr (Cr–O–Cr 137°).", "In its magnetic order, a distortion strains the crystal by up to 0.6%, which is averaged out in the structure that is given.", "Occupations of the d shells' natural orbitals, out of 1 for each spin, with U = 1 eV on Cr: Cr, majority 0.95, 0.93, 0.85, 0.34, 0.33 and minority 0.27 × 2, 0.14, 0.11, 0.10.", "The electrons with a U may settle in several states, and this is the lowest that a search found in this cell.", "The crystal comes out as a metal with its U, which suits insulators: a U favours moments, and an order of charges or orbitals that would open a gap can be missed."]}, "run_times": {"relaxation_and_ground_state": ["The learned potential PET-OMat, first guess at the structure, which DFT may not use (20 atoms): 10 s on 4 vCPUs (AMD EPYC).", "r²SCAN+U single point, 24 runs (20 atoms): from 9 s (5×5×5 k-mesh, light settings) to 34 s (4×4×4 k-mesh, spin-polarised) on 4 vCPUs (Intel Xeon), summing to 7.7 min.", "r²SCAN+U single point, 13 runs (spin-polarised): from 8 s (20 atoms, 5×5×5 k-mesh, light settings) to 76 s (20 atoms, 500 k-points) on 16 vCPUs (Intel Xeon), summing to 5.3 min.", "r²SCAN+U search for the lowest filling of the orbitals, 2 runs (20 atoms, spin-polarised, light settings): 17 s (16 k-points) and 72 s (3×3×3 k-mesh) on 4 vCPUs (Intel Xeon).", "r²SCAN+U relaxation, 3 runs (20 atoms, 6×6×6 k-mesh, spin-polarised, 5 steps): 13 to 49 s each on 16 vCPUs (Intel Xeon), summing to 88 s.", "r²SCAN+U single point with band energies (20 atoms, 500 k-points, bands at 374 k-points, spin-polarised): 3.1 min on 16 vCPUs (AMD EPYC).", "Together these used 3.3 vCPU-hours."]}}